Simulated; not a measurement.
{"material": "amorphous SiO₂/largely crystalline HfO₂ with an oxide layer of 50% Ba and 50% Mg, at 10.9×10¹⁴ cations/cm²", "family": "thinner and thicker dipole layers between amorphous silica and largely crystalline hafnia", "design": {"dopant": "Ba", "codopant": "Mg", "share": 50, "cations": 12}, "added_cations_1e14_per_cm2": {"Ba": 5.44, "Mg": 5.44}, "method": "Learned potentials made this structure. NEP89 quenched the two films, and PET-MAD relaxed them, and then, with every mass set to 25 u, melted the middle of the stack at 5000 K, held it at 3200 K for 4.5 ps, cooled it to 1400 K in 9 ps and then to 100 K, and relaxed it. r²SCAN at 500 eV (PAW, Γ point, dipole correction) then relaxed it for up to 12 steps, towards 0.12 eV/Å. Atoms tagged 0 stayed where the potentials put them, and those tagged 2 moved as one body. The undoped stacks' and crystalline oxides' values were calculated beforehand in the DFT code, with the same PAW files. A threshold shift is the vacuum step of a blank, which is the same stack with a layer of HfO₂, less this stack's. The blank's layer has as many cations as this one. What HSE06 adds to the blank is taken from a blank with eight. No cell was tested for whether bonds still join the silica to the hafnia.", "check_against_measurements": "At this dose the method failed its check. With La, Al and Y, mean shifts from the blank were 0.37 V off, where predicting no shift gives 0.29, though the three came out in the measured order. From the stack with no layer, which wasn't the check's zero, they were 0.20 V off. The measured values were interpolated or scaled from other doses, and the other elements and quantities are unchecked at this one. No measured shift was compared for Ba. Measured with Mg alone, in other stacks: −0.2 V (Ritzenthaler et al., ICICDT 2015) and −0.5 V (Sato et al., VLSI Symposium 2008), both at unknown doses.", "limits": "There is no silicon channel, gate metal or fixed charge, and the layer was put at the interface by hand. The potentials have no explicit long-range electrostatics. PET-MAD's energies favour large dipoles more than r²SCAN's do, so it probably exaggerates differences between layers. The slab's free faces can set its gap. The melt's height is fixed by an assumed volume for each oxide, which the added thickness mostly repeats.", "note": "This is one small glass. Its step scatters from glass to glass by 0.6 to 1.2 V, depending on the layer, so only the mean of many is a prediction. A state's shares are as the DFT code divides it among the atoms, and another division would give other shares.", "zero_of_the_shifts": "The blank only adds HfO₂ to HfO₂, which should shift nothing, yet its vacuum step lies 0.41 ± 0.05 V from that of the stack with no layer, for an unknown cause. So the zero of these shifts is unsure by about that much, and those from the blank were mostly more negative than the measured ones.", "threshold_shift_of_all_cells_V": {"mean": -1.386, "standard_error": 0.094, "cells": 127, "mean_from_the_stack_with_no_layer": -0.976}, "r2SCAN": {"vacuum_step_hafnia_less_silica_eV": -0.623, "slab_gap_eV": 3.928, "highest_filled_state_shares": {"O": 0.89, "Si": 0.0, "Hf": 0.0, "Ba": 0.07, "Mg": 0.03}, "lowest_empty_state_shares": {"O": 0.62, "Si": 0.1, "Hf": 0.04, "Ba": 0.21, "Mg": 0.03}, "threshold_shift_V": -1.126, "largest_force_left_eV_per_angstrom": 0.081, "dopants": {"Ba": {"effective_coordination_number": 5.06, "oxygen_bond_angstrom": 2.692, "share_of_its_oxygens_on_Si": 0.63, "share_of_its_oxygens_on_Hf": 0.44}, "Mg": {"effective_coordination_number": 4.47, "oxygen_bond_angstrom": 2.029, "share_of_its_oxygens_on_Si": 0.56, "share_of_its_oxygens_on_Hf": 0.44}}, "Si_O_Si_bridges": 39, "oxygens_on_one_Si": 19, "O_O_bonds": 0}, "structure_from_the_learned_potentials": {"cell_angstrom": [10.5, 10.5, 30.0], "elements": "O Si O O O Si Si Si Si O O Si O O O O Si O O O O O O Si O Si O O O O O Si O O O O Si O O Si O O Si O Si Si O O O Si Si Si Si O Si Si O Si O O O Si Si O O O O O O O O O O Hf O O O Hf Hf Hf O O O Hf O O O O Hf Hf Hf Hf O Hf Hf O O O O O Hf Hf O O O Hf Hf Hf O O O O O O O Hf O O O O O O O Hf O O Hf Hf Hf O O Hf O O O O Hf O O O O O O Hf O Ba Mg O O Mg Ba O O Mg Mg O Mg O Mg O O O O Ba Ba Ba O Ba", "tags": "100111011111110000011000110101110111101010111000010100011101000001110001222211122121211111112122112221212221222211121112211212122111221122112212111111111111111111111111", "positions_angstrom": [[2.486, 10.141, 11.827], [4.524, 10.298, 5.783], [1.972, 4.996, 6.329], [3.07, 0.15, 9.459], [10.373, 5.747, 13.066], [9.169, 1.984, 16.022], [3.104, 3.962, 6.899], [9.132, 6.612, 16.7], [4.986, 7.557, 10.966], [0.892, 9.085, 9.919], [5.899, 0.79, 10.335], [1.963, 10.366, 13.38], [0.995, 1.327, 10.549], [7.617, 2.722, 10.096], [4.598, 0.019, 7.421], [3.506, 0.895, 5.12], [0.924, 6.164, 6.794], [7.426, 4.479, 6.176], [9.435, 8.549, 8.493], [2.506, 9.026, 14.112], [4.487, 8.034, 12.479], [1.912, 10.171, 6.724], [0.801, 6.593, 8.363], [9.848, 1.529, 6.127], [0.431, 10.498, 13.773], [7.855, 6.65, 11.145], [3.828, 8.836, 5.559], [8.02, 1.089, 12.067], [4.62, 3.964, 6.232], [1.134, 6.754, 10.719], [1.696, 4.38, 11.763], [0.0, 7.696, 9.557], [3.237, 8.404, 8.077], [5.102, 0.087, 13.375], [7.986, 6.63, 12.768], [3.902, 7.12, 15.043], [1.678, 10.42, 10.368], [7.57, 10.186, 7.376], [9.271, 8.258, 16.795], [2.565, 8.672, 6.603], [6.598, 7.641, 10.957], [9.697, 3.078, 6.534], [4.356, 1.479, 13.719], [4.2, 6.306, 10.47], [3.37, 7.725, 13.67], [2.15, 1.126, 6.002], [9.974, 0.565, 7.44], [9.91, 5.659, 6.41], [6.497, 2.114, 6.763], [1.233, 5.869, 12.1], [7.138, 0.727, 6.192], [7.444, 1.151, 10.56], [8.919, 4.444, 6.882], [8.658, 4.427, 8.5], [4.135, 9.626, 8.706], [7.372, 4.135, 9.412], [4.766, 8.922, 10.021], [9.219, 6.641, 13.823], [6.092, 4.233, 8.378], [9.785, 8.116, 14.143], [2.488, 2.455, 6.898], [8.942, 10.105, 8.258], [6.124, 3.7, 6.835], [1.508, 7.546, 6.12], [8.492, 1.073, 5.348], [7.34, 5.215, 10.608], [8.518, 0.273, 9.668], [9.227, 7.111, 10.463], [3.309, 4.565, 8.364], [6.03, 0.002, 5.247], [0.724, 1.404, 5.27], [1.998, 2.74, 17.687], [3.668, 2.673, 23.062], [5.418, 3.79, 23.344], [0.171, 5.2, 22.862], [5.411, 5.161, 24.813], [2.255, 4.692, 15.929], [6.994, 10.273, 20.647], [7.1, 5.455, 20.771], [7.171, 1.207, 24.453], [7.168, 10.45, 22.871], [0.182, 4.226, 19.055], [1.917, 10.411, 24.825], [5.619, 2.7, 19.57], [7.165, 7.924, 23.054], [8.523, 6.143, 15.224], [4.363, 2.448, 12.449], [9.241, 2.778, 17.452], [1.95, 7.88, 19.047], [3.68, 10.168, 20.716], [0.257, 5.488, 20.663], [0.096, 9.258, 15.622], [3.656, 5.201, 22.862], [8.932, 2.992, 19.469], [8.922, 3.789, 23.347], [8.915, 5.164, 24.814], [7.525, 1.586, 19.857], [5.47, 4.003, 21.309], [8.923, 10.411, 24.823], [5.418, 10.412, 24.827], [5.416, 9.042, 23.354], [3.725, 5.278, 20.735], [3.665, 10.449, 22.87], [2.148, 6.557, 20.654], [0.17, 2.674, 23.064], [3.662, 6.452, 24.447], [1.918, 3.791, 23.35], [0.407, 0.007, 20.713], [0.17, 10.452, 22.866], [0.164, 7.926, 23.057], [5.422, 2.354, 24.873], [1.91, 7.604, 24.877], [8.95, 9.497, 21.087], [5.394, 6.344, 20.209], [3.827, 3.837, 19.352], [3.669, 1.204, 24.453], [2.981, 6.445, 18.067], [8.684, 6.71, 20.698], [5.424, 9.131, 21.289], [1.921, 2.354, 24.881], [5.416, 7.602, 24.875], [8.977, 4.145, 21.183], [10.316, 1.78, 20.149], [7.163, 6.454, 24.443], [3.511, 9.224, 18.951], [7.161, 5.2, 22.858], [9.014, 8.123, 19.237], [8.916, 9.042, 23.35], [0.17, 1.203, 24.454], [7.133, 4.115, 19.252], [0.175, 6.872, 19.176], [0.642, 3.922, 16.853], [7.172, 2.675, 23.06], [8.912, 7.604, 24.874], [0.099, 5.92, 16.643], [1.844, 4.085, 21.217], [1.914, 9.042, 23.35], [3.664, 7.925, 23.063], [5.177, 1.022, 20.538], [10.336, 2.867, 15.258], [1.915, 5.162, 24.824], [8.919, 2.354, 24.88], [1.916, 9.124, 21.222], [0.164, 6.456, 24.447], [2.737, 1.127, 14.027], [3.349, 2.864, 10.23], [4.664, 10.416, 11.491], [0.224, 9.373, 19.092], [5.291, 2.02, 17.792], [2.626, 6.146, 9.376], [4.117, 4.602, 14.126], [2.341, 6.611, 13.066], [8.171, 6.445, 17.976], [1.709, 2.79, 19.694], [2.188, 6.649, 16.268], [7.247, 9.089, 19.078], [6.111, 2.92, 16.277], [1.57, 8.546, 16.712], [3.556, 4.255, 17.434], [4.79, 2.161, 15.083], [7.697, 2.052, 15.402], [5.228, 4.665, 16.481], [2.247, 1.004, 20.26], [3.306, 0.637, 17.012], [7.55, 10.237, 14.004], [5.555, 7.033, 17.56], [9.64, 0.423, 16.133], [10.214, 2.554, 12.468]]}, "structure_after_r2SCAN": {"cell_angstrom": [10.5, 10.5, 30.0], "elements": "O Si O O O Si Si Si Si O O Si O O O O Si O O O O O O Si O Si O O O O O Si O O O O Si O O Si O O Si O Si Si O O O Si Si Si Si O Si Si O Si O O O Si Si O O O O O O O O O O Hf O O O Hf Hf Hf O O O Hf O O O O Hf Hf Hf Hf O Hf Hf O O O O O Hf Hf O O O Hf Hf Hf O O O O O O O Hf O O O O O O O Hf O O Hf Hf Hf O O Hf O O O O Hf O O O O O O Hf O Ba Mg O O Mg Ba O O Mg Mg O Mg O Mg O O O O Ba Ba Ba O Ba", "tags": "100111011111110000011000110101110111101010111000010100011101000001110001222211122121211111112122112221212221222211121112211212122111221122112212111111111111111111111111", "positions_angstrom": [[2.672, 10.146, 11.795], [4.524, 10.298, 5.783], [1.972, 4.996, 6.329], [3.127, 0.152, 9.455], [10.56, 5.542, 12.891], [9.925, 1.624, 15.895], [3.104, 3.962, 6.899], [9.78, 6.193, 16.611], [5.065, 7.491, 10.812], [0.878, 9.201, 9.888], [5.953, 0.729, 10.438], [2.147, 10.253, 13.346], [1.148, 1.381, 10.589], [7.541, 2.691, 10.028], [4.598, 0.019, 7.421], [3.506, 0.895, 5.12], [0.924, 6.164, 6.794], [7.426, 4.479, 6.176], [9.435, 8.549, 8.493], [2.444, 8.734, 13.941], [4.451, 8.071, 12.251], [1.912, 10.171, 6.724], [0.801, 6.593, 8.363], [9.848, 1.529, 6.127], [0.61, 10.474, 13.6], [7.954, 6.602, 11.162], [3.828, 8.836, 5.559], [8.163, 1.183, 12.042], [4.62, 3.964, 6.232], [1.202, 6.97, 10.748], [1.829, 4.53, 11.137], [0.057, 7.746, 9.547], [3.237, 8.404, 8.077], [5.464, -0.064, 13.351], [8.193, 6.563, 12.786], [4.26, 6.989, 14.755], [1.761, 10.45, 10.388], [7.57, 10.186, 7.376], [9.993, 7.827, 16.758], [2.565, 8.672, 6.603], [6.672, 7.572, 11.02], [9.697, 3.078, 6.534], [4.652, 1.277, 13.768], [4.316, 6.216, 10.344], [3.49, 7.542, 13.488], [2.15, 1.126, 6.002], [9.974, 0.565, 7.44], [9.91, 5.659, 6.41], [6.497, 2.114, 6.763], [1.373, 5.843, 11.92], [7.138, 0.727, 6.192], [7.493, 1.149, 10.579], [8.919, 4.444, 6.882], [8.658, 4.427, 8.5], [4.135, 9.626, 8.706], [7.378, 4.127, 9.404], [4.928, 8.871, 9.887], [9.512, 6.481, 13.751], [6.092, 4.233, 8.378], [10.143, 7.922, 14.066], [2.488, 2.455, 6.898], [8.942, 10.105, 8.258], [6.124, 3.7, 6.835], [1.508, 7.546, 6.12], [8.492, 1.073, 5.348], [7.403, 5.161, 10.654], [8.541, 0.262, 9.676], [9.284, 7.088, 10.435], [3.309, 4.565, 8.364], [6.03, 0.002, 5.247], [0.724, 1.404, 5.27], [2.815, 2.389, 17.501], [4.576, 2.197, 22.894], [6.326, 3.314, 23.175], [1.079, 4.724, 22.693], [6.319, 4.684, 24.644], [2.997, 4.374, 15.738], [7.88, 9.842, 20.504], [7.995, 4.985, 20.601], [8.079, 0.731, 24.285], [8.076, 9.974, 22.703], [1.039, 3.808, 18.889], [2.825, 9.934, 24.657], [6.512, 2.242, 19.369], [8.073, 7.448, 22.886], [8.988, 5.869, 15.173], [4.41, 2.307, 12.567], [10.012, 2.449, 17.298], [2.785, 7.454, 18.889], [4.59, 9.689, 20.544], [1.132, 5.038, 20.497], [0.702, 8.892, 15.567], [4.564, 4.724, 22.693], [9.812, 2.531, 19.323], [9.83, 3.312, 23.178], [9.823, 4.687, 24.645], [8.418, 1.134, 19.712], [6.365, 3.524, 21.135], [9.831, 9.935, 24.655], [6.326, 9.935, 24.658], [6.324, 8.565, 23.185], [4.607, 4.775, 20.59], [4.573, 9.973, 22.701], [3.045, 6.072, 20.438], [1.078, 2.197, 22.896], [4.57, 5.976, 24.279], [2.826, 3.315, 23.182], [1.312, -0.433, 20.552], [1.078, 9.975, 22.697], [1.072, 7.449, 22.889], [6.33, 1.877, 24.704], [2.818, 7.128, 24.708], [9.848, 9.037, 20.93], [6.271, 5.876, 20.075], [4.738, 3.41, 19.133], [4.577, 0.728, 24.285], [3.764, 6.053, 17.822], [9.592, 6.24, 20.595], [6.321, 8.67, 21.119], [2.829, 1.877, 24.712], [6.324, 7.125, 24.707], [9.869, 3.677, 21.024], [11.235, 1.336, 19.97], [8.071, 5.978, 24.274], [4.433, 8.711, 18.784], [8.069, 4.723, 22.689], [9.882, 7.689, 19.152], [9.824, 8.565, 23.181], [1.078, 0.726, 24.285], [8.019, 3.649, 19.092], [1.025, 6.431, 19.016], [1.43, 3.542, 16.674], [8.08, 2.198, 22.891], [9.82, 7.127, 24.706], [0.719, 5.49, 16.407], [2.756, 3.604, 21.043], [2.822, 8.565, 23.182], [4.572, 7.448, 22.894], [6.061, 0.563, 20.355], [11.077, 2.499, 15.105], [2.823, 4.685, 24.655], [9.827, 1.878, 24.712], [2.816, 8.668, 21.042], [1.072, 5.979, 24.278], [3.122, 0.713, 14.216], [3.688, 2.771, 10.194], [4.831, 10.168, 11.557], [1.088, 8.938, 18.954], [6.226, 1.516, 17.61], [2.546, 5.871, 9.542], [5.004, 4.498, 14.038], [2.549, 6.33, 12.95], [8.916, 6.004, 17.946], [2.566, 2.34, 19.503], [2.83, 6.31, 16.098], [8.112, 8.655, 18.943], [6.824, 2.58, 16.115], [2.217, 8.171, 16.611], [4.323, 3.983, 17.257], [5.287, 1.96, 15.055], [8.461, 1.729, 15.234], [6.022, 4.377, 16.333], [3.162, 0.516, 19.975], [4.039, 0.249, 16.986], [8.024, 10.054, 13.826], [6.34, 6.766, 17.606], [10.366, 0.075, 16.167], [10.399, 2.541, 12.434]]}, "run_times": ["melt and quench of 2 cells with the learned potential PET-MAD, 64 runs (168 atoms): 2,081 to 5,093 s each on 4 vCPUs (AMD EPYC, Intel Xeon).", "r²SCAN relaxation, 127 runs (168 atoms): 87 to 958 s each on 16 vCPUs (AMD EPYC, Intel Xeon).", "HSE06 single point, 4 runs (168 atoms): 447 to 773 s each on 16 vCPUs (AMD EPYC, Intel Xeon)."]}